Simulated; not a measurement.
{"formula": "Zr5Ge4", "space_group": "P4_12_12", "property": "Bader charges", "method": {"name": "r²SCAN, with Bader's analysis of the density", "program": "our DFT code", "known_error": "In our tests on over 100 crystals, our DFT code's and VASP's mean charges of an element differed by 0.01 e in the median, and by about 0.3 e at most, in perchlorates, where our DFT code's match a calculation with all the electrons."}, "notes": ["Sites are numbered by element in the order of the structure's list, and are given only where an element's atoms differ by 0.05 e or more.", "A Bader charge is not an oxidation state: in a salt it's usually smaller, and in an alloy it also counts how the atoms share the space.", "Our own script averages the atoms' charges, and gives any maximum of the density on a bond between two like atoms of a non-metal or metalloid to those atoms.", "Electrons between the atoms, as in an electride, count as an atom's unless the density has a maximum there."], "caution": "The crystal's structure or ground state is in some doubt; see the notes after the results.", "values": {"mean_charges_e": {"Zr": 1.3, "Ge": -1.62}, "charges_of_unlike_sites_e": {"Zr1": 1.14, "Zr2": 1.36, "Zr3": 1.31}, "mean_basin_volumes_Å3": {"Zr": 15.8, "Ge": 23.7}}, "structure": {"cell": {"a": 7.259, "c": 13.199}, "sites": [["Zr", "4a", 0.1714, 0.1714, 0], ["Zr", "8b", 0.0009, 0.3448, 0.2191], ["Zr", "8b", 0.0017, 0.8462, 0.1231], ["Ge", "8b", 0.0394, 0.3022, 0.8162], ["Ge", "8b", 0.1408, 0.799, 0.9218]], "relaxed_in": "r²SCAN", "starting_structure": "a calculated one from the Materials Project"}, "ground_state": {"method": "r²SCAN", "program": "our DFT code", "energy_above_hull_meV_per_atom": 0, "magnetic_order": "none"}, "notes_on_the_results": {"notes": ["The remaining notes are on the crystal's structure and ground state.", "Learned potentials relaxed some other structures of this formula and put them higher, and DFT didn't calculate them, so one may still be lower."]}, "run_times": {"this_property": ["Our DFT code, r²SCAN single point with Bader charges (36 atoms, 128 k-points): 62 s on 16 vCPUs (AMD EPYC)."]}}